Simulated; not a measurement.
{"formula": "C6H8CuIN2", "space_group": "P2_1/c", "property": "electric field gradients and quadrupole couplings", "method": {"name": "r²SCAN+rVV10", "program": "dft", "known_error": "In our tests on 74 crystals, 83 quadrupole couplings of various elements lay typically 10% from the measured ones, and within 25% four times in five, though small ones can be far off."}, "notes": ["The gradients are for atoms at rest. Vzz is the tensor's principal value of largest size. A coupling is the size of eQVzz/h, for the isotope's tabulated quadrupole moment Q (Stone, IAEA, INDC(NDS)-0833, 2021). A site's number counts its element's sites in the structure's order.", "Spin–orbit coupling is left out, which can move the gradients at and beside I. In our tests it moved some heavy elements' by next to nothing, and Bi's in Bi₂Se₃ by over half.", "Our tests had no ²H, and no ¹⁴N in a molecule. Where water or a CH₃, NH₃ or NH₄ group turns, a measured coupling is an average, and can be far smaller.", "The remaining notes are on the crystal's structure and ground state.", "Another structure of this formula may hold other molecules, as an isomer does, and then isn't a form of the same compound.", "r²SCAN binds monovalent Cu in halides too weakly against divalent Cu and the metal, by 0.3 to 0.5 eV for each Cu atom in our tests against measurement. So it makes the real CuCl, CuBr and CuI unstable, and halides with less Cu too stable.", "r²SCAN+rVV10 puts Cu's and Ag's filled d levels too high, so such a compound's gap is typically 0.6 to 1.1 eV too narrow, and can close."], "caution": "Some of these results are doubtful; see the notes after them.", "values": {"sites": {"N1": {"Vzz_1e21_V_per_m2": -7.72, "asymmetry": 0.49, "isotope": "14N", "quadrupole_coupling_size_MHz": 3.82, "highest_NQR_line_MHz": 3.32}, "N2": {"Vzz_1e21_V_per_m2": -9.65, "asymmetry": 0.33, "isotope": "14N", "quadrupole_coupling_size_MHz": 4.77, "highest_NQR_line_MHz": 3.97}, "H1": {"Vzz_1e21_V_per_m2": 2.8, "asymmetry": 0.04, "isotope": "2H", "quadrupole_coupling_size_MHz": 0.193, "highest_NQR_line_MHz": 0.147}, "H2": {"Vzz_1e21_V_per_m2": 2.74, "asymmetry": 0.09, "isotope": "2H", "quadrupole_coupling_size_MHz": 0.189, "highest_NQR_line_MHz": 0.146}, "H3": {"Vzz_1e21_V_per_m2": 2.75, "asymmetry": 0.05, "isotope": "2H", "quadrupole_coupling_size_MHz": 0.19, "highest_NQR_line_MHz": 0.145}, "H4": {"Vzz_1e21_V_per_m2": 2.83, "asymmetry": 0.04, "isotope": "2H", "quadrupole_coupling_size_MHz": 0.196, "highest_NQR_line_MHz": 0.149}, "H5": {"Vzz_1e21_V_per_m2": 2.79, "asymmetry": 0.02, "isotope": "2H", "quadrupole_coupling_size_MHz": 0.193, "highest_NQR_line_MHz": 0.146}, "H6": {"Vzz_1e21_V_per_m2": 2.66, "asymmetry": 0.02, "isotope": "2H", "quadrupole_coupling_size_MHz": 0.184, "highest_NQR_line_MHz": 0.139}, "H7": {"Vzz_1e21_V_per_m2": 2.79, "asymmetry": 0.03, "isotope": "2H", "quadrupole_coupling_size_MHz": 0.193, "highest_NQR_line_MHz": 0.146}, "H8": {"Vzz_1e21_V_per_m2": 2.79, "asymmetry": 0.09, "isotope": "2H", "quadrupole_coupling_size_MHz": 0.193, "highest_NQR_line_MHz": 0.149}, "Cu": {"Vzz_1e21_V_per_m2": -4.89, "asymmetry": 0.6, "Vzz_axis": "towards a neighbouring N", "isotope": "63Cu", "quadrupole_coupling_size_MHz": 26.0, "highest_NQR_line_MHz": 13.8}, "C1": {"Vzz_1e21_V_per_m2": 2.53, "asymmetry": 0.92}, "C2": {"Vzz_1e21_V_per_m2": 3.16, "asymmetry": 0.46}, "C3": {"Vzz_1e21_V_per_m2": 0.79, "asymmetry": 0.69}, "C4": {"Vzz_1e21_V_per_m2": 2.3, "asymmetry": 0.94}, "C5": {"Vzz_1e21_V_per_m2": 3.11, "asymmetry": 0.47}, "C6": {"Vzz_1e21_V_per_m2": 0.8, "asymmetry": 0.06}, "I": {"Vzz_1e21_V_per_m2": 26.8, "asymmetry": 0.98, "isotope": "127I", "quadrupole_coupling_size_MHz": 447, "highest_NQR_line_MHz": 119}}}, "structure": {"cell": {"a": 4.001, "b": 26.951, "c": 7.487, "beta": 95.84}, "sites": [["N", "4e", 0.215, 0.0878, 0.3027], ["N", "4e", 0.2532, 0.1811, 0.1473], ["H", "4e", 0.084, 0.1688, 0.7923], ["H", "4e", 0.0915, 0.5681, 0.4259], ["H", "4e", 0.219, 0.622, 0.6788], ["H", "4e", 0.2323, 0.699, -0.0205], ["H", "4e", 0.2859, 0.6841, 0.6097], ["H", "4e", 0.4316, 0.2399, 0.4557], ["H", "4e", 0.2449, 0.7317, 0.1858], ["H", "4e", 0.5251, 0.1158, 0.5167], ["Cu", "4e", 0.2251, 0.0188, 0.405], ["C", "4e", 0.0552, 0.0979, 0.1411], ["C", "4e", 0.0765, 0.1445, 0.0623], ["C", "4e", 0.0974, 0.6551, 0.6195], ["C", "4e", 0.3936, 0.1245, 0.3865], ["C", "4e", 0.4113, 0.1714, 0.3099], ["C", "4e", 0.3968, 0.7126, 0.0941], ["I", "4e", 0.305, 0.0284, 0.7517]], "relaxed_in": "r²SCAN+rVV10", "starting_structure": "a measured one from the Crystallography Open Database"}, "ground_state": {"method": "r²SCAN+rVV10", "program": "dft", "energy_above_hull_meV_per_atom": 181, "magnetic_order": "none"}, "notes_on_the_results": {"notes": ["By Löwdin's projections, Cu's d orbitals hold 9.84 electrons, and dxy + dx²−y² − (dxz + dyz)/2 − dz² is +0.01, with z along the axis of Vzz. These counts move charge from anions to cations, so they compare only between sites with like neighbours, and to about 0.03 electron. A positive imbalance makes Vzz more positive, but uneven p orbitals, which aren't counted, often outweigh it.", "Where the asymmetry is near 1, Vzz's sign and axis say little.", "The remaining notes are on the crystal's structure and ground state.", "Its volume ends 7% smaller than in the measured structure from which it began. The calculation leaves out thermal and zero-point expansion.", "Another structure of this formula, a measured one (COD 7040838) in space group P2_1/c too but with its atoms arranged differently, lies 8 meV per atom below the crystal."]}, "run_times": {"this_property": ["r²SCAN+rVV10 single point with electric field gradients (72 atoms, 48 k-points): 39 s on 16 vCPUs (Intel Xeon).", "r²SCAN+rVV10 single point (72 atoms, 48 k-points): 77 s on 16 vCPUs (AMD EPYC).", "Together these used 31 vCPU-minutes."]}}